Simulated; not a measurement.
{"formula": "Cs2HgOH", "space_group": "P2_1/m", "property": "plasma frequency and Fermi velocity", "method": {"name": "r²SCAN+rVV10", "program": "The DFT code and BoltzTraP2 26.3.1", "known_error": "In our tests on 28 metals, its plasma frequencies missed the measured ones by 13% in the median and were mostly too high, most of all in the magnets Fe and FeSn, at 1.7 and 2.6 times the measured."}, "notes": ["BoltzTraP2 interpolated the bands from 476 irreducible k-points. The sums over the Fermi surface are at 300 K, without spin–orbit coupling. The plasma frequency is Drude's, unscreened. All electrons are taken to have one mean free path λ, which isn't calculated. Correlations that make electrons heavier are left out."], "structure": {"cell": {"a": 7.643, "b": 4.191, "c": 10.645, "beta": 109.69}, "sites": [["Cs", "2e", 0.1815, 0.25, 0.3641], ["Cs", "2e", 0.2152, 0.25, 0.9706], ["Hg", "2e", 0.6508, 0.25, 0.3048], ["O", "2e", 0.8275, 0.25, 0.8407], ["H", "2e", 0.6932, 0.25, 0.7992]], "relaxed_in": "r²SCAN+rVV10", "starting_structure": "a calculated one from the Alexandria database"}, "values": {"plasma_frequency_eV": 2.52, "rms_fermi_velocity_1e5_m_per_s": 4.14, "resistivity_times_mean_free_path_1e-16_ohm_m2": 33.7, "lowest_plasma_frequency_eV": 0.95, "highest_plasma_frequency_eV": 3.72, "resistivity_times_mean_free_path_along_best_axis_1e-16_ohm_m2": 15.8, "resistivity_times_mean_free_path_along_worst_axis_1e-16_ohm_m2": 221}, "ground_state": {"method": "r²SCAN+rVV10", "program": "dft", "energy_above_hull_meV_per_atom": 84, "magnetic_order": "none"}, "notes_on_the_results": {"notes": ["The plasma frequency is 3.72 eV along b, 2.08 at 4° from a and 0.95 at 4° from the normal to the ab plane, with a root mean square of 2.52. On their own k-mesh, these sums have 0.46 states per eV and atom at the Fermi level.", "The resistivity times λ is 15.8 × 10⁻¹⁶ Ω m² along b, 47.2 at 2° from a and 221 at 2° from the normal to the ab plane, with a harmonic mean of 33.7."]}, "run_times": {"this_property": ["r²SCAN+rVV10 single point with band energies, 5 runs (10 atoms, 140 k-points): from 9 s (bands at 476 k-points) to 22 s (bands at 320 k-points) on 16 vCPUs, summing to 76 s.", "BoltzTraP2, band interpolation and Boltzmann transport, 3 runs (10 atoms, 3 bands): from 2 s (72 irreducible k-points) to 3 s (198 irreducible k-points) on 4 vCPUs (Intel Xeon), summing to 7 s.", "Together these used 21 vCPU-minutes."]}}